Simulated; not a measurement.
{"formula": "Li2(OH)I", "space_group": "Pnma", "property": "point defect", "of": {"defect": "Te on I's site"}, "method": {"name": "r²SCAN supercell at one k-point, searched from several starting structures in PBEsol, corrected for its size, and set against HSE06's band edges", "program": "VASP 6.6.1, with our DFT code for the band edges and the permittivity, and pydefect 0.10.1 for the correction", "known_error": "Twenty-four acceptors' levels were 0.26 eV from measured ones on average, and mostly too deep; formation energies were 0.5 eV off for Schottky and Frenkel pairs, nearly all in halides, and a like calculation of neutral oxygen vacancies was 0.8 eV off."}, "notes": ["Charges from +3 to −1 were calculated, in a supercell of 80 atoms whose images lie 12.3 Å apart. There, at one mean-value k-point, away from Γ, VASP relaxed 15 defect structures with PBEsol, and then, with r²SCAN, the best at each charge that the defect held. A relaxation stops, often at its first step in the second functional, once it is predicted to gain under 4 meV more in the first or 8 meV in the second, and that gain is counted. One that runs out of steps may have up to 50 meV left. The size correction (after Kumagai and Oba) uses a static permittivity of 4.3 to 5.0 by axis.", "The band edges are HSE06's, by our DFT code, 5.4 eV apart. Aligned by the mean electrostatic potential, HSE06's valence-band top lies 0.39 eV below r²SCAN's, and its conduction-band bottom 0.08 eV above r²SCAN's, whose gap is 4.97 eV with the supercell's settings. These values leave out spin–orbit coupling, which narrows the ground state's gap by 0.24 eV. Unless it is said below, a deep level stays put while those edges move, so its depth changes by that edge's shift.", "The remaining notes are on the crystal's structure and ground state.", "The gap in r²SCAN is typically 20 to 30% too narrow, by our tests.", "With spin–orbit coupling a gap in r²SCAN is usually too narrow, so it needn't be nearer the real one than the gap without."], "caution": "Some of these results are doubtful; see the notes after them.", "values": {"stable_charges": null, "transition_levels": null, "formation_energy_with_fermi_level_at_valence_band_top_eV": null, "formation_energy_with_fermi_level_in_mid_gap_eV": null}, "structure": {"cell": {"a": 10.335, "b": 5.556, "c": 6.664}, "sites": [["Li", "8d", 0.1095, 0.0004, 0.061], ["O", "4c", 0.4804, 0.25, 0.4177], ["H", "4c", 0.4499, 0.25, 0.2804], ["I", "4c", 0.3258, 0.25, 0.9154]], "relaxed_in": "r²SCAN", "starting_structure": "a calculated one from the Materials Project"}, "ground_state": {"method": "r²SCAN", "program": "our DFT code", "energy_above_hull_meV_per_atom": 0, "magnetic_order": "none"}, "notes_on_the_results": {"notes": ["The defect's levels aren't settled, since at a charge of +3 the whole cell rearranged. Started from the same rearrangement, the perfect supercell gains nothing that matters in PBEsol, so the rearrangement is the defect's own, and reaches too far for this cell.", "The study goes on without counting those runs of the defect, so none of the numbers below is settled. That leaves no calculated state at a charge of +3, though one there may be stable. It may lie far lower, so any formation energy below may be far too high, and any charge beyond those that were calculated is a guess. As the Fermi level rises through the gap, the defect's charge goes from +2 to +1, then 0, then −1. (+2/+1) lies 0.31 eV above the valence-band top and 5.14 eV below the conduction-band bottom. (+1/0) lies 1.17 eV above the valence-band top and 4.28 eV below the conduction-band bottom. (0/−1) lies 2.53 eV above the valence-band top and 2.92 eV below the conduction-band bottom. A missing state could only deepen the acceptor level.", "At a charge of −1, it has 1 H at 2.54 Å and 4 Li at 2.68 Å, where I had 1 H at 2.75 Å and 4 Li at 2.81 Å. At a charge of 0, with one unpaired electron and 88% of the atoms' spin on one Te, it has 4 Li at 2.77 to 2.80 Å and 1 H at 3.02 Å, where I had 1 H at 2.75 Å and 4 Li at 2.81 Å, and lies 0.3 Å off the site. At a charge of +1, it has 4 Li at 2.73 to 2.98 Å, 1 I at 2.80 Å and 1 H at 3.06 Å, where I had 1 H at 2.75 Å and 4 Li at 2.81 Å, and lies 0.3 Å off the site, and one I atom has moved 1.7 Å towards the defect's site. At a charge of +2, with one unpaired electron and 66% of the atoms' spin on one Te, it has 2 I at 2.91 to 2.99 Å, 2 Li at 2.92 to 3.01 Å and 3 H at 3.43 to 3.53 Å, where I had 1 H at 2.75 Å and 4 Li at 2.81 Å (of which 2 Li are now 4.04 to 4.40 Å away and 1 H is now 5.35 Å away), and lies 2.6 Å off the site, and 2 Li atoms have moved 1.0 to 1.2 Å away from the defect's site.", "Formation energy, not settled: 0.98 eV with the Fermi level in mid-gap (−0.31 eV at the valence-band top and −1.75 eV at the conduction-band bottom), under the conditions of growth that favour the defect most, with chemical potentials, counted from the elements at 0 K, of −0.06 eV for Te and −1.06 eV for I, in equilibrium with I₂ gas at 1000 K and 1 bar, solid Li₄(OH)₃I (structure by analogy) and solid Li₂Te from the Materials Project. Where the energy is below zero, the defect would form until it had moved the Fermi level.", "At a charge of 0 the defect can capture an electron from the conduction-band bottom, which frees 2.92 eV. Its luminescence isn't settled, since its levels aren't, so these numbers are only for information. The atoms then move, by 6.0 amu^½ Å in mass-weighted distance, and give 0.75 eV to phonons, so the emission peaks at 2.18 eV. Of that relaxation, 0.28 eV is the correction for the cell's size, mostly for the ions' polarisation beyond it. The motion and its forces are only those within the cell. By the forces that set off that motion, the phonons' mean energy is 69 meV, and so the Huang–Rhys factor is 11. That makes the band 0.53 eV wide at half its height in the cold, and 0.57 eV at 300 K. The two states' parabolas cross 1.6 eV up, which is the classical barrier to capture without light. Any error in HSE06's gap passes into these energies.", "At a charge of +3 and +1 at least one starting structure didn't settle, or rearranged the whole cell, and is left out.", "These further numbers aren't settled. A state at a charge of +3 isn't counted, since the whole cell rearranged. If it is counted, then by r²SCAN's own states, at +3, +2, +1, 0 and −1, the uncounted state at a charge of +3 misses being stable by 0.27 eV.", "At a charge of +2 it has moved so far that it is really an interstitial beside a vacancy. Only the nearest neighbours are listed, so longer bonds may be left out.", "The remaining notes are on the crystal's structure and ground state.", "The competing phase LiI in space group P6_3mc has its ions in tetrahedra, and isn't the usual form, which is rock salt."]}, "run_times": {"this_property": ["Our DFT code, r²SCAN single point (20 atoms, 24 k-points): 11 s on 4 vCPUs (AMD EPYC).", "Our DFT code, HSE06 single point with band energies (20 atoms, 18 k-points, bands at 2 k-points): 52 s on 16 vCPUs (AMD EPYC).", "Our DFT code, r²SCAN single point with band energies (20 atoms, 64 k-points, bands at 4 k-points): 17 s on 4 vCPUs (AMD EPYC).", "Our DFT code, r²SCAN DFPT Γ-point phonons, permittivity and Born charges with their ground state (20 atoms, 24 k-points, further k-points of its own for the field's response): 28 s on 16 vCPUs (AMD EPYC).", "pydefect, finite-size charge corrections, 19 runs: 2 to 4 s each on 4 vCPUs, summing to 44 s.", "Its runs, timed or not, include those on the perfect crystal, and any on an element, but not those behind its hull of competing phases."]}}